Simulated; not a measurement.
{"material": "amorphous Hf₀.₆Si₀.₄O₂ on monolayer WSe₂", "family": "amorphous insulators on monolayer channels", "design": {"channel": "WSe2", "host": "Hf", "guest": "Si", "share": 0.4, "nitrogen": 0}, "what": "one periodic stack of amorphous Hf₀.₆Si₀.₄O₂ and monolayer WSe₂, with two interfaces", "formula": "Hf25W12H8O88Se24Si17", "method": "A stack is periodic, with one perfect trigonal prismatic sheet of 12 formula units between the two faces of a film of the insulator. The film was melted and quenched alone by the learned potential PET-MAD, with every mass set to 25 u, and four hydrogens on each face, which extra anions balance (two H₂O in an oxide). Restraints kept it within 21 Å, the anions apart, and each hydrogen on an anion near its face. That potential, with D3's dispersion, laid the sheet on the film and set the stack's height. Then r²SCAN+rVV10 relaxed its atoms for up to about eight steps at Γ, and r²SCAN at one other k-point lined up the sheet and the film's middle by the potentials at their atoms. The insulator's edges are medians over 6 cells of the glass alone, which PET-MAD quenched and r²SCAN relaxed. They are from PBE0 with 1/ε∞ of exact exchange, in one snapshot of PET-MAD's zero-point and 300 K vibrations. The sheet is cut from the 2H crystal, as r²SCAN+rVV10 relaxes that. Its edges are the free sheet's in HSE06, each moved as spin–orbit coupling moves r²SCAN's. The code is our DFT code, but for the crystal, the spin–orbit shifts and the glass's ε∞, which are VASP's.", "check_against_measurements": {"summary": "This method failed its check, against 20 barriers for holes by photoemission on MoS₂ and WS₂ of one or more layers. A change of insulator was 1.31 eV off (root mean square), where 0.5 was allowed and predicting no change gives 1.28. The values were 1.0 eV off, and the worst, one each of TiO₂ and ZnO, 2.5 eV. Three changes of channel on silica were 0.95 eV off, against 0.57. Six conduction edges by internal photoemission were from 0.4 eV too low to 1.4 eV too high. These figures are from before hydrogen was tethered to the anions in the melt. The channel's gap, which the barrier for electrons subtracts, is unchecked, as are the density, the permittivity and the bonds.", "properties": {}}, "caveats": ["The barriers rest on the dipoles of the film's faces, which the potential and the assumed amount of hydrogen set, and the standard errors leave that out. The potential feels no long-range field, and nothing keeps a film unpolarised. So a stack's barriers are for the film's middle, between faces whose own can differ by 2 eV. An insulator that is grown on a sheet may meet it quite differently, and its screening of the sheet's gap isn't included.", "A stack has a gap if r²SCAN gives it over 0.3 eV at its one k-point. The others are averaged in, and the mean is unsound if they are the majority.", "By our own rule, a cell is partly crystallised if its cations' strongest Bragg peak is over half a perfect crystal's. Glassy ones have 0.15 to 0.4 of it, and some lie between.", "The hybrid's gaps of these glasses can miss those of real films by about 2 eV either way. Silica's is 9.9 eV against a measured 8.9 (Afanas'ev and Stesmans, 2000).", "The quick quench leaves defects in some films, such as molecules of water, or silicon with under four anions."], "this_stack": {"electron_barrier_ev": 1.793, "hole_barrier_ev": 3.81, "r2scan_gap_at_one_k_point_ev": 2.292}, "mean_of_all_stacks": {"electron_barrier_ev": 1.664, "hole_barrier_ev": 3.944, "percent_with_a_gap": 100.0}, "partly_crystallised": false, "strongest_bragg_peak_of_the_cations": 0.18, "closest_pair_across_without_hydrogen": {"atoms": "Se–O", "angstrom": 3.08}, "hydrogens_on_no_anion": 0, "oxygens_with_two_or_more_hydrogens": 1, "silicons_with_under_four_anions": 0, "quench_ps": 14.7, "structure_from_learned_potential": {"lattice_angstrom": [[11.424, 0.0, 0.0], [-5.712, 9.894, 0.0], [0.0, 0.0, 25.043]], "sites_fractional": [["W", 0.1791, 0.6863, 0.0615], ["Se", 0.8462, 0.3535, 0.9945], ["Se", 0.847, 0.3529, 0.1273], ["W", 0.3477, 0.02, 0.0616], ["Se", 0.0125, 0.6859, 0.995], ["Se", 0.0126, 0.6856, 0.1282], ["W", 0.1803, 0.1876, 0.0612], ["Se", 0.8457, 0.8518, 0.9947], ["Se", 0.846, 0.8539, 0.1279], ["W", 0.3469, 0.5218, 0.0621], ["Se", 0.0141, 0.1864, 0.9941], ["Se", 0.0137, 0.1872, 0.1263], ["W", 0.5137, 0.8533, 0.0613], ["Se", 0.1809, 0.521, 0.9948], ["Se", 0.1784, 0.5195, 0.1279], ["W", 0.5142, 0.3549, 0.0617], ["Se", 0.1785, 0.0173, 0.9966], ["Se", 0.1797, 0.02, 0.1275], ["W", 0.6796, 0.6865, 0.0616], ["Se", 0.3481, 0.3567, 0.9963], ["Se", 0.3462, 0.3537, 0.1281], ["W", 0.8467, 0.0196, 0.0607], ["Se", 0.5133, 0.6865, 0.9951], ["Se", 0.5134, 0.6876, 0.1285], ["W", 0.6802, 0.1868, 0.0609], ["Se", 0.3466, 0.8535, 0.995], ["Se", 0.3466, 0.8525, 0.1275], ["W", 0.8461, 0.5199, 0.0614], ["Se", 0.5129, 0.1872, 0.9951], ["Se", 0.5147, 0.1881, 0.1272], ["W", 0.0109, 0.8508, 0.0618], ["Se", 0.6798, 0.5202, 0.9949], ["Se", 0.6802, 0.5205, 0.1283], ["W", 0.0133, 0.3535, 0.0606], ["Se", 0.6797, 0.0196, 0.9946], ["Se", 0.6809, 0.0206, 0.1272], ["O", 0.86, 0.9745, 0.4274], ["Hf", 0.7044, 0.3911, 0.6064], ["Si", 0.4372, 0.4283, 0.5592], ["O", 0.1487, 0.739, 0.5655], ["O", 0.8766, 0.1224, 0.3431], ["Hf", 0.2665, 0.2239, 0.6559], ["Si", 0.1947, 0.2188, 0.4206], ["O", 0.4768, 0.6206, 0.4347], ["O", 0.9143, 0.7059, 0.5274], ["Hf", 0.843, 0.4462, 0.3226], ["Si", 0.439, 0.0814, 0.5832], ["Si", 0.68, 0.9696, 0.6924], ["O", 0.2934, 0.6049, 0.3078], ["O", 0.4292, 0.3434, 0.5067], ["Si", 0.8412, 0.563, 0.4935], ["O", 0.6716, 0.3378, 0.2808], ["O", 0.3079, 0.199, 0.897], ["Hf", 0.0786, 0.8666, 0.573], ["Si", 0.5196, 0.0665, 0.8072], ["Hf", 0.9537, 0.9674, 0.6575], ["Hf", 0.0702, 0.179, 0.7713], ["O", 0.9185, 0.1215, 0.8246], ["O", 0.7083, 0.3451, 0.6804], ["O", 0.4842, 0.1481, 0.7595], ["O", 0.0845, 0.206, 0.4677], ["O", 0.7589, 0.6187, 0.8548], ["Si", 0.2732, 0.7644, 0.603], ["O", 0.3106, 0.0391, 0.5396], ["O", 0.453, 0.9161, 0.778], ["O", 0.3063, 0.3444, 0.5946], ["O", 0.2413, 0.6998, 0.6613], ["O", 0.1776, 0.4526, 0.5086], ["O", 0.4114, 0.4572, 0.6918], ["O", 0.7205, 0.8166, 0.506], ["O", 0.8025, 0.2716, 0.597], ["Hf", 0.7224, 0.2038, 0.5223], ["O", 0.1007, 0.4271, 0.6368], ["O", 0.8873, 0.8963, 0.3302], ["O", 0.9982, 0.8044, 0.3918], ["O", 0.5602, 0.2341, 0.5625], ["O", 0.083, 0.9721, 0.5019], ["O", 0.7689, 0.4002, 0.7811], ["O", 0.5571, 0.62, 0.769], ["Hf", 0.1433, 0.5269, 0.7032], ["Si", 0.0907, 0.9108, 0.766], ["O", 0.0072, 0.1983, 0.5595], ["O", 0.1986, 0.7367, 0.2546], ["Si", 0.0485, 0.3034, 0.5073], ["O", 0.7602, 0.3128, 0.3809], ["O", 0.2226, 0.932, 0.7328], ["O", 0.6946, 0.562, 0.4865], ["Si", 0.2378, 0.0243, 0.4813], ["O", 0.2719, 0.7025, 0.44], ["Hf", 0.9427, 0.2476, 0.6364], ["Si", 0.2153, 0.6892, 0.3137], ["O", 0.7198, 0.6957, 0.3893], ["O", 0.5889, 0.1324, 0.4553], ["Hf", 0.5019, 0.4531, 0.4428], ["Si", 0.9323, 0.0296, 0.3677], ["O", 0.5775, 0.8085, 0.7076], ["Si", 0.7606, 0.0391, 0.8088], ["O", 0.8909, 0.2868, 0.711], ["O", 0.5087, 0.1, 0.3624], ["O", 0.0952, 0.1244, 0.3735], ["Hf", 0.3444, 0.6259, 0.4927], ["O", 0.8983, 0.8911, 0.577], ["Hf", 0.8951, 0.6721, 0.693], ["O", 0.9253, 0.3466, 0.2878], ["O", 0.1415, 0.0526, 0.6162], ["O", 0.9766, 0.7538, 0.7664], ["Hf", 0.6477, 0.802, 0.426], ["O", 0.0187, 0.9886, 0.7363], ["Hf", 0.4925, 0.7549, 0.788], ["Hf", 0.5904, 0.6386, 0.6855], ["O", 0.3757, 0.736, 0.5666], ["O", 0.6778, 0.1207, 0.8199], ["O", 0.576, 0.479, 0.5952], ["O", 0.9624, 0.5327, 0.7107], ["Hf", 0.5917, 0.8733, 0.5558], ["O", 0.6606, 0.8864, 0.8291], ["O", 0.5575, 0.3364, 0.4068], ["O", 0.3208, 0.6161, 0.7475], ["Hf", 0.569, 0.143, 0.285], ["O", 0.4344, 0.0846, 0.8538], ["O", 0.5123, 0.8412, 0.4801], ["Si", 0.8611, 0.7494, 0.356], ["Hf", 0.3478, 0.4446, 0.7708], ["O", 0.7594, 0.0441, 0.5281], ["O", 0.3437, 0.9276, 0.6195], ["O", 0.6206, 0.7448, 0.6077], ["O", 0.8006, 0.7875, 0.6845], ["O", 0.7108, 0.1044, 0.2682], ["O", 0.8138, 0.5952, 0.6168], ["Hf", 0.4018, 0.0062, 0.6999], ["Hf", 0.6694, 0.503, 0.7943], ["O", 0.4092, 0.1499, 0.6433], ["O", 0.4067, 0.0363, 0.2417], ["O", 0.2201, 0.2776, 0.8238], ["O", 0.9089, 0.2889, 0.4873], ["O", 0.3093, 0.3698, 0.4085], ["O", 0.4737, 0.5742, 0.5336], ["O", 0.9392, 0.5727, 0.4459], ["O", 0.2779, 0.1465, 0.4416], ["Hf", 0.7246, 0.678, 0.5604], ["Si", 0.6075, 0.2282, 0.4035], ["Si", 0.8237, 0.3788, 0.7245], ["O", 0.0304, 0.8253, 0.6503], ["Hf", 0.915, 0.0099, 0.5099], ["Hf", 0.1058, 0.7208, 0.4125], ["O", 0.4778, 0.3758, 0.8092], ["O", 0.7911, 0.425, 0.5275], ["O", 0.5796, 0.0247, 0.6789], ["O", 0.8429, 0.6244, 0.3197], ["Hf", 0.4325, 0.9074, 0.4145], ["O", 0.3961, 0.5903, 0.8419], ["O", 0.7947, 0.017, 0.6446], ["O", 0.9615, 0.1575, 0.2431], ["O", 0.1453, 0.374, 0.7485], ["O", 0.2751, 0.2168, 0.7379], ["O", 0.2537, 0.911, 0.449], ["O", 0.5446, 0.0234, 0.5633], ["O", 0.2867, 0.8223, 0.3536], ["O", 0.1478, 0.0046, 0.8188], ["O", 0.7758, 0.03, 0.744], ["O", 0.6983, 0.5523, 0.7166], ["O", 0.5705, 0.8842, 0.3792], ["O", 0.068, 0.6008, 0.3454], ["Si", 0.8706, 0.1864, 0.2856], ["O", 0.0604, 0.1775, 0.6761], ["Hf", 0.339, 0.1721, 0.8128], ["H", 0.3956, 0.0022, 0.2058], ["H", 0.2357, 0.8333, 0.252], ["H", 0.9448, 0.0663, 0.2425], ["H", 0.284, 0.5435, 0.3359], ["H", 0.2409, 0.2274, 0.891], ["H", 0.8444, 0.7012, 0.8531], ["H", 0.266, 0.1154, 0.9174], ["H", 0.3229, 0.5714, 0.8658]]}, "structure_after_r2scan": {"lattice_angstrom": [[11.424, 0.0, 0.0], [-5.712, 9.894, 0.0], [0.0, 0.0, 25.043]], "sites_fractional": [["W", 0.2386, 0.6992, 0.0637], ["Se", 0.9053, 0.3653, 0.9967], ["Se", 0.9062, 0.365, 0.1305], ["W", 0.4078, 0.0318, 0.0641], ["Se", 0.0713, 0.6976, 0.9967], ["Se", 0.0714, 0.6977, 0.1306], ["W", 0.2404, 0.201, 0.0633], ["Se", 0.9048, 0.8644, 0.9966], ["Se", 0.9049, 0.8657, 0.1304], ["W", 0.4062, 0.5333, 0.0641], ["Se", 0.0733, 0.1994, 0.9962], ["Se", 0.0737, 0.1995, 0.1295], ["W", 0.5727, 0.8653, 0.0634], ["Se", 0.2397, 0.5329, 0.997], ["Se", 0.238, 0.5322, 0.1304], ["W", 0.5728, 0.3659, 0.0642], ["Se", 0.2389, 0.0295, 0.999], ["Se", 0.2374, 0.0316, 0.1293], ["W", 0.7386, 0.6987, 0.0637], ["Se", 0.4082, 0.3689, 0.9976], ["Se", 0.4057, 0.3661, 0.1309], ["W", 0.9064, 0.0324, 0.0631], ["Se", 0.5723, 0.6986, 0.9968], ["Se", 0.5728, 0.6995, 0.1307], ["W", 0.7396, 0.1989, 0.0635], ["Se", 0.4061, 0.8656, 0.9968], ["Se", 0.4062, 0.8641, 0.1305], ["W", 0.9055, 0.5315, 0.0637], ["Se", 0.5724, 0.1992, 0.9971], ["Se", 0.5743, 0.1997, 0.1307], ["W", 0.0695, 0.8623, 0.0637], ["Se", 0.7387, 0.5317, 0.9971], ["Se", 0.7396, 0.5326, 0.1307], ["W", 0.0723, 0.3654, 0.0633], ["Se", 0.7391, 0.0323, 0.9965], ["Se", 0.7398, 0.032, 0.13], ["O", 0.8468, 0.9764, 0.4267], ["Hf", 0.6899, 0.3873, 0.6055], ["Si", 0.421, 0.4205, 0.5587], ["O", 0.1308, 0.73, 0.5648], ["O", 0.8603, 0.1224, 0.3419], ["Hf", 0.2512, 0.2183, 0.6554], ["Si", 0.1786, 0.2179, 0.4211], ["O", 0.4638, 0.6212, 0.4328], ["O", 0.9008, 0.7025, 0.5264], ["Hf", 0.8308, 0.4491, 0.3237], ["Si", 0.4228, 0.0777, 0.5829], ["Si", 0.6611, 0.9612, 0.6906], ["O", 0.2879, 0.6056, 0.3131], ["O", 0.4167, 0.3334, 0.5075], ["Si", 0.8279, 0.5602, 0.4921], ["O", 0.6597, 0.3414, 0.2823], ["O", 0.2976, 0.1982, 0.8952], ["Hf", 0.0641, 0.8617, 0.5724], ["Si", 0.4988, 0.0579, 0.8046], ["Hf", 0.9356, 0.9611, 0.6559], ["Hf", 0.0507, 0.1721, 0.7691], ["O", 0.8998, 0.1164, 0.8228], ["O", 0.6952, 0.3432, 0.6797], ["O", 0.4602, 0.1359, 0.7566], ["O", 0.0684, 0.2017, 0.4687], ["O", 0.7247, 0.6071, 0.8568], ["Si", 0.2569, 0.7576, 0.6017], ["O", 0.2954, 0.0372, 0.539], ["O", 0.4326, 0.9063, 0.7758], ["O", 0.289, 0.3391, 0.5936], ["O", 0.2299, 0.699, 0.6612], ["O", 0.1634, 0.4498, 0.5088], ["O", 0.3926, 0.4462, 0.6908], ["O", 0.7068, 0.8145, 0.5051], ["O", 0.7869, 0.2678, 0.5963], ["Hf", 0.7078, 0.2011, 0.5214], ["O", 0.0831, 0.4239, 0.6363], ["O", 0.8768, 0.8991, 0.3297], ["O", 0.9894, 0.8089, 0.3919], ["O", 0.5446, 0.2306, 0.5629], ["O", 0.0675, 0.9684, 0.5013], ["O", 0.7522, 0.3986, 0.7808], ["O", 0.54, 0.6128, 0.7671], ["Hf", 0.1282, 0.5228, 0.7029], ["Si", 0.0677, 0.9016, 0.7653], ["O", 0.9908, 0.1952, 0.5598], ["O", 0.2058, 0.74, 0.2541], ["Si", 0.0339, 0.3011, 0.5078], ["O", 0.7474, 0.3191, 0.3832], ["O", 0.1985, 0.9192, 0.732], ["O", 0.681, 0.5597, 0.486], ["Si", 0.2227, 0.0223, 0.4807], ["O", 0.2574, 0.7002, 0.4395], ["Hf", 0.9259, 0.2437, 0.6366], ["Si", 0.2108, 0.6915, 0.3141], ["O", 0.7122, 0.6998, 0.3899], ["O", 0.5726, 0.1319, 0.4547], ["Hf", 0.4855, 0.4516, 0.4452], ["Si", 0.9182, 0.032, 0.3668], ["O", 0.5612, 0.8007, 0.7067], ["Si", 0.7429, 0.0339, 0.8062], ["O", 0.8733, 0.281, 0.7112], ["O", 0.4987, 0.1031, 0.3611], ["O", 0.0809, 0.1291, 0.3727], ["Hf", 0.3295, 0.6229, 0.4909], ["O", 0.8829, 0.8863, 0.5757], ["Hf", 0.8762, 0.6644, 0.6915], ["O", 0.9113, 0.3489, 0.2892], ["O", 0.1242, 0.0466, 0.6158], ["O", 0.9511, 0.7453, 0.7651], ["Hf", 0.6347, 0.8015, 0.4254], ["O", 0.9978, 0.9804, 0.7348], ["Hf", 0.4752, 0.7466, 0.7874], ["Hf", 0.572, 0.6299, 0.6834], ["O", 0.3607, 0.7306, 0.5655], ["O", 0.658, 0.1139, 0.8157], ["O", 0.5595, 0.4764, 0.5955], ["O", 0.9472, 0.5284, 0.7107], ["Hf", 0.5784, 0.8725, 0.5552], ["O", 0.6436, 0.8808, 0.8265], ["O", 0.5382, 0.3349, 0.407], ["O", 0.3065, 0.6104, 0.7452], ["Hf", 0.5545, 0.1469, 0.2832], ["O", 0.4147, 0.076, 0.8516], ["O", 0.4983, 0.8392, 0.4799], ["Si", 0.8523, 0.7536, 0.3559], ["Hf", 0.3292, 0.4364, 0.77], ["O", 0.7444, 0.0417, 0.5267], ["O", 0.3241, 0.9212, 0.6172], ["O", 0.601, 0.7377, 0.6052], ["O", 0.7813, 0.779, 0.6812], ["O", 0.6965, 0.1087, 0.2673], ["O", 0.7984, 0.5903, 0.6146], ["Hf", 0.3773, 0.9885, 0.6991], ["Hf", 0.6504, 0.5006, 0.7934], ["O", 0.3909, 0.1422, 0.6428], ["O", 0.392, 0.0336, 0.2414], ["O", 0.2015, 0.2695, 0.8215], ["O", 0.8948, 0.287, 0.4873], ["O", 0.2922, 0.3708, 0.4121], ["O", 0.4575, 0.5626, 0.5288], ["O", 0.9252, 0.5723, 0.4437], ["O", 0.2602, 0.1429, 0.4404], ["Hf", 0.7106, 0.6748, 0.5592], ["Si", 0.5924, 0.2299, 0.403], ["Si", 0.8078, 0.375, 0.7249], ["O", 0.0118, 0.8179, 0.6488], ["Hf", 0.9008, 0.0077, 0.5092], ["Hf", 0.0943, 0.7216, 0.4111], ["O", 0.4596, 0.367, 0.805], ["O", 0.776, 0.4215, 0.526], ["O", 0.5583, 0.0134, 0.677], ["O", 0.8342, 0.6292, 0.3195], ["Hf", 0.4227, 0.9106, 0.4144], ["O", 0.3768, 0.5815, 0.8397], ["O", 0.7747, 0.0093, 0.6421], ["O", 0.9473, 0.1633, 0.2413], ["O", 0.1284, 0.3682, 0.7464], ["O", 0.2529, 0.2048, 0.7363], ["O", 0.2412, 0.9097, 0.449], ["O", 0.5286, 0.0199, 0.563], ["O", 0.2783, 0.8251, 0.354], ["O", 0.1267, 0.997, 0.8174], ["O", 0.7595, 0.0243, 0.7414], ["O", 0.6796, 0.5455, 0.7149], ["O", 0.5596, 0.8869, 0.3791], ["O", 0.0595, 0.6059, 0.3433], ["Si", 0.8559, 0.1887, 0.2846], ["O", 0.041, 0.1708, 0.6749], ["Hf", 0.3181, 0.1639, 0.8114], ["H", 0.3608, 0.0322, 0.2055], ["H", 0.2594, 0.8373, 0.2492], ["H", 0.931, 0.0723, 0.2389], ["H", 0.2857, 0.5536, 0.3437], ["H", 0.2241, 0.2177, 0.8975], ["H", 0.7929, 0.6966, 0.8667], ["H", 0.2793, 0.1232, 0.919], ["H", 0.3171, 0.5596, 0.8698]]}, "definitions": "The barrier for holes is the channel's valence edge less the insulator's, and that for electrons is the insulator's conduction edge less the channel's. By our own rule, the glass's valence edge passes over one filled level for every 20 anions, which in oxides usually puts it 0.2 to 0.7 eV under the highest, and with nitrogen can put it further. Its conduction edge passes over up to as many empty levels that are spread over fewer than ten atoms.", "run_times": ["r²SCAN and HSE06 on the channel in our DFT code, 2 runs (3 to 12 atoms): 24 to 45 s each on 16 vCPUs (AMD EPYC, Intel Xeon).", "melt, quench and vibrations of the glass with PET-MAD, 6 runs (105 atoms): 1,187 to 1,259 s each on 4 vCPUs (Intel Xeon).", "r²SCAN relaxation of the glass in our DFT code, 6 runs (105 atoms): 178 to 429 s each on 16 vCPUs (AMD EPYC, Intel Xeon).", "levels of the glass in our DFT code, once with HSE06 and twice with dielectric-dependent PBE0, 6 runs (105 atoms): 356 to 573 s each on 16 vCPUs (AMD EPYC, Intel Xeon).", "melt and quench of the film with PET-MAD, 16 runs (138 atoms): 2,014 to 2,903 s each on 4 vCPUs (AMD EPYC).", "relaxation of the sheet on the film with PET-MAD and D3, 16 runs (174 atoms): 457 to 804 s each on 4 vCPUs (AMD EPYC).", "r²SCAN+rVV10 relaxation of the stack in our DFT code, 16 runs (174 atoms): 129 to 276 s each on 16 vCPUs (AMD EPYC, Intel Xeon)."]}